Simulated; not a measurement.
{"formula": "Ga3O3N", "space_group": "P1", "property": "relaxed structure and formation energy", "method": {"name": "r²SCAN", "program": "dft", "known_error": "On oxides and halides in our tests, it missed measured formation enthalpies by 0.07 eV per atom and volumes by 1% on average. Its competing phases and elements may have used any of our builds. Put on one zero, their energies agreed within 0.13 meV per atom in nine of ten, but about one magnetic run in fifty ended in another state."}, "notes": ["A learned potential took the relaxation's first steps, and DFT finished it. No distortion of lower symmetry was looked for, except any that an order of spins or orbitals brings, so the crystal may be unstable against one.", "The hull is built from a list of measured and predicted phases of these elements, in the same method. Most of those were relaxed by a learned potential and then loosely by DFT, which in a few left the potential's cell as it was.", "A label such as Ga1 counts that element's sites, in the structure's order.", "The formation energy is relative to α-Ga, O₂ molecules and N₂ molecules.", "The gap in r²SCAN is typically 20 to 30% too narrow, by our tests."], "structure": {"cell": {"a": 6.086, "b": 8.268, "c": 8.33, "alpha": 60.58, "beta": 89.37, "gamma": 89.23}, "sites": [["Ga", "1a", 0, 0, 0], ["Ga", "1a", 0.0007, 0.3965, 0.9453], ["Ga", "1a", 0.006, 0.3357, 0.5935], ["Ga", "1a", 0.2069, 0.1692, 0.3393], ["Ga", "1a", 0.2132, 0.7488, 0.4132], ["Ga", "1a", 0.2177, 0.8167, 0.7653], ["Ga", "1a", 0.5166, 0.4741, 0.014], ["Ga", "1a", 0.5167, 0.8295, 0.0805], ["Ga", "1a", 0.5187, 0.4128, 0.4288], ["Ga", "1a", 0.7122, 0.6528, 0.5982], ["Ga", "1a", 0.7166, 0.0004, 0.6754], ["Ga", "1a", 0.7242, 0.0773, 0.2539], ["O", "1a", 0.0876, 0.2446, 0.8383], ["O", "1a", 0.2201, 0.908, 0.5117], ["O", "1a", 0.2359, 0.8672, 0.1587], ["O", "1a", 0.2419, 0.5614, 0.892], ["O", "1a", 0.2455, 0.2926, 0.4758], ["O", "1a", 0.4704, 0.6069, 0.4878], ["O", "1a", 0.4711, 0.8939, 0.8303], ["O", "1a", 0.4717, 0.2292, 0.2072], ["O", "1a", 0.5277, 0.5728, 0.1744], ["O", "1a", 0.7101, 0.9081, 0.5112], ["O", "1a", 0.9759, 0.5947, 0.5077], ["O", "1a", 0.9768, 0.9146, 0.8228], ["N", "1a", 0.7372, 0.9465, 0.1254], ["N", "1a", 0.7401, 0.2538, 0.5609], ["N", "1a", 0.74, 0.5252, 0.8482], ["N", "1a", 0.9729, 0.2228, 0.1914]], "relaxed_in": "r²SCAN", "before_relaxation": {"source": "a calculated one from the Alexandria database", "space_group": "P1", "cell": {"a": 6.155, "b": 8.378, "c": 8.43, "alpha": 60.53, "beta": 89.42, "gamma": 89.3}, "sites": [["Ga", "1a", 0, 0, 0], ["Ga", "1a", 0, 0.3966, 0.9447], ["Ga", "1a", 0.0056, 0.3352, 0.5925], ["Ga", "1a", 0.2076, 0.1695, 0.3373], ["Ga", "1a", 0.2141, 0.7478, 0.4134], ["Ga", "1a", 0.2183, 0.817, 0.7649], ["Ga", "1a", 0.5179, 0.4754, 0.0128], ["Ga", "1a", 0.5185, 0.8297, 0.0805], ["Ga", "1a", 0.5197, 0.4124, 0.4282], ["Ga", "1a", 0.7132, 0.6526, 0.5991], ["Ga", "1a", 0.7174, 0.0014, 0.6736], ["Ga", "1a", 0.7255, 0.0772, 0.2521], ["O", "1a", 0.0875, 0.2448, 0.8374], ["O", "1a", 0.2206, 0.9079, 0.5108], ["O", "1a", 0.237, 0.8668, 0.1587], ["O", "1a", 0.242, 0.5618, 0.8919], ["O", "1a", 0.2454, 0.293, 0.4739], ["O", "1a", 0.4717, 0.6058, 0.4881], ["O", "1a", 0.4725, 0.8942, 0.8298], ["O", "1a", 0.4734, 0.2302, 0.2061], ["O", "1a", 0.5309, 0.5732, 0.1738], ["O", "1a", 0.7109, 0.9081, 0.5102], ["O", "1a", 0.9762, 0.5941, 0.5074], ["O", "1a", 0.9776, 0.9152, 0.822], ["N", "1a", 0.7379, 0.9471, 0.1245], ["N", "1a", 0.741, 0.2538, 0.5585], ["N", "1a", 0.7411, 0.5255, 0.8481], ["N", "1a", 0.9742, 0.2218, 0.1898]]}}, "values": {"formation_energy_eV_per_atom": -1.596, "energy_above_hull_meV_per_atom": 82, "cohesive_energy_eV_per_atom": 4.71, "band_gap_eV": 1.65, "gap_is_direct": true, "least_direct_gap_eV": 1.65, "density_g_per_cm3": 4.93, "volume_Å3_per_atom": 13.04, "magnetic_order": "none", "dimensions_of_bonding": 3, "is_polar": true, "nearest_neighbours_Å": {"Ga–N": 1.8, "Ga–O": 1.84}, "neighbours": {"Ga1, Ga3, Ga4, Ga7, Ga8, Ga9, Ga10 and Ga11": "1 N at 1.80 to 1.84 Å and 3 O at 1.86 to 1.93 Å [GaNO₃ tetrahedron, angles 93 to 124°]", "Ga2 and Ga12": "2 N at 1.84 to 1.86 Å and 2 O at 1.89 to 1.93 Å [GaN₂O₂ tetrahedron, angles 102 to 115°]", "Ga5 and Ga6": "4 O at 1.84 to 1.86 Å [GaO₄ tetrahedron, angles 102 to 116°]", "O1, O2, O3, O4, O5, O6, O7, O8, O9, O10, O11 and O12": "3 Ga at 1.84 to 1.93 Å", "N1, N2, N3 and N4": "3 Ga at 1.80 to 1.86 Å"}, "shortest_distances_of_other_pairs_Å": {"Ga–Ga": 2.99}, "lowest_mixture_of_other_formulas": [{"formula": "Ga2O3", "space_group": "C2/m", "share_of_atoms": 0.714, "formation_energy_eV_per_atom": -2.087, "structure_is_from": "the Materials Project"}, {"formula": "GaN", "space_group": "P6_3mc", "share_of_atoms": 0.286, "formation_energy_eV_per_atom": -0.653, "structure_is_from": "the Materials Project"}], "energy_above_that_mixture_meV_per_atom": 82}, "notes_on_the_results": {"notes": ["Through its 2 to 4 O and 0 to 2 N, each Ga shares corners with 8 Ga (Ga–N/O–Ga 108 to 128°).", "Another structure of this formula, one from the Materials Project in space group R-3m, lies 33 meV per atom below the crystal. That structure has a formation energy of −1.629 eV per atom and 10.2 Å³ per atom, and is listed with 14 atoms in its primitive cell. On its own mesh of k-points, that structure's gap is 2.5 eV in r²SCAN.", "No moments survive from a start with parallel spins.", "The band gap is direct, at Γ."]}, "run_times": {"relaxation_and_ground_state": ["The learned potential PET-MAD, first guess at the structure, which DFT may not use (28 atoms): 18 s on 4 vCPUs (Intel Xeon).", "r²SCAN single point, 2 runs (28 atoms): 34 s (36 k-points, spin-polarised) and 36 s (120 k-points) on 16 vCPUs (Intel Xeon).", "r²SCAN relaxation (28 atoms, 36 k-points, 4 steps): 18 s on 16 vCPUs (Intel Xeon).", "r²SCAN single point with band energies, 2 runs (28 atoms, 36 k-points): 30 s (bands at 22 k-points) and 60 s (bands at 112 k-points) on 16 vCPUs (Intel Xeon).", "Together these used 49 vCPU-minutes."]}}